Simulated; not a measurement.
{"formula": "CaSnCl4", "space_group": "C2/m", "property": "spin–orbit splittings at the band edges", "method": {"name": "r²SCAN with spin–orbit coupling", "program": "dft", "known_error": "In our tests on 11 semiconductors with no atom heavier than tellurium, r²SCAN's split-off energies were typically 5% under the measured ones (in Carrier and Wei, arXiv:cond-mat/0403409), while its gaps are usually too narrow, and its spin splittings have had only one test against measurement (Sakano et al., arXiv:1205.3005)."}, "notes": ["The bands, and so the gap, were made self-consistent with spin–orbit coupling, with no atom moved.", "The crystal has an inversion, which with time reversal keeps every level twofold, so no band's spins are split.", "Coordinates of k are in the reciprocal axes of the conventional cell.", "The remaining notes are on the crystal's structure and ground state.", "The gap of a halide in r²SCAN+rVV10 is typically 25 to 35% too narrow, by our tests."], "values": {"r²SCAN_gap_without_the_coupling_eV": 3.25, "r²SCAN_gap_with_the_coupling_eV": 3.19, "valence_top_at": "near k = (0, 0.36, 0)", "conduction_bottom_at": "zone-boundary point k = (1, 0, 0)", "valence_spin_splitting_meV": 0, "valence_spin_splitting_coefficient_α_eV_Å": 0, "conduction_spin_splitting_meV": 0, "conduction_spin_splitting_coefficient_α_eV_Å": 0}, "structure": {"cell": {"a": 13.47, "b": 4.129, "c": 7.262, "beta": 121.92}, "sites": [["Ca", "2a", 0, 0, 0], ["Sn", "2d", 0, 0.5, 0.5], ["Cl", "4i", 0.1268, 0, 0.8053], ["Cl", "4i", 0.3764, 0, 0.7206]], "relaxed_in": "r²SCAN+rVV10", "starting_structure": "a calculated one, made by putting other elements into a structure from the Materials Project or the Crystallography Open Database and relaxing it with the learned potential PET-OMat"}, "ground_state": {"method": "r²SCAN+rVV10", "program": "dft", "energy_above_hull_meV_per_atom": 62, "magnetic_order": "none"}, "notes_on_the_results": {"notes": ["Without the coupling, neither edge is a threefold level that lies clear of the other bands, so no split-off energy is given.", "The remaining notes are on the crystal's structure and ground state.", "Another structure of this formula, one from OQMD in space group Cmmm, lies 6 meV per atom below the crystal."]}, "run_times": {"this_property": ["r²SCAN single point, 2 runs (6 atoms): 6 s (48 k-points) and 9 s (225 k-points) on 4 vCPUs (AMD EPYC).", "r²SCAN single point with band energies, 2 runs (6 atoms, 48 k-points): 6 s (bands at 30 k-points) and 11 s (bands at 117 k-points) on 4 vCPUs (AMD EPYC).", "r²SCAN+SOC single point with band energies (6 atoms, 48 k-points, with a search for the band edges over many further k-points): 6 s on 16 vCPUs (AMD EPYC).", "Together these used 3.7 vCPU-minutes."]}}